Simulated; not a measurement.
{"formula": "LaTaO4", "space_group": "P2_1/c", "property": "lattice thermal conductivity", "of": {"temperature_K": 300}, "method": {"name": "the phonons' Boltzmann equation with three-phonon, four-phonon and isotope scattering, and wave-like tunnelling between branches, on forces from r²SCAN", "program": "The DFT code, phono3py 4.13 and FourPhonon 1.3, with our own scripts for the force constants", "known_error": "In our test of r²SCAN near 300 K on 44 crystals that are bonded in three dimensions, it lay typically 13% above single crystals' measured values and 50% above polycrystals', and one in ten was off by a factor of 2."}, "notes": ["The conductivity is a mean over directions, for the perfect lattice as it is at 0 K, whether or not that survives to this temperature.", "The force constants were fitted to the forces in 70 randomly displaced supercells, with Born charges found by perturbation theory with r²SCAN.", "The strongest bonds set the cubic forces' share, which says little of a loosely held atom.", "The carriers' medians are weighted by the heat that each mode carries, and that of the free path needn't be the product of the other two. These medians follow whichever modes still carry the heat, so more scattering can raise them.", "The carriers' speed along a direction is only its part that way, and the figures that name no direction are of the mean.", "Branches are counted from the lowest at each wavevector.", "The phonons' mesh has 225 wavevectors, and a listed mode's share of the heat is that of all its equivalent wavevectors together. The modes nearest Γ also stand for the longer waves that the mesh misses, so their shares, and those of the lowest frequencies, depend on the mesh.", "Tunnelling between branches is in the conductivity, and is left out of the shares of the heat and of the medians. Tunnelling isn't calculated again for any figure in grains, with one isotope or without four-phonon scattering.", "The grains' walls are taken to scatter every phonon.", "Wavevectors q are in the reciprocal axes of the conventional cell.", "The values leave out spin–orbit coupling.", "The remaining notes are on the crystal's structure and ground state.", "In a wide-gap oxide of Ti, V, Nb, Ta, Mo or W, the gap in r²SCAN is typically 0 to 15% below the measured edge of absorption, by our tests."], "values": {"conductivity_W_per_m_K": 2.8, "conductivity_by_axis_W_per_m_K": {"a": 1.8, "b": 2.5, "c": 4.1}, "principal_conductivities_W_per_m_K": [1.8, 2.5, 4.1], "isotopically_pure_conductivity_W_per_m_K": 2.8, "conductivity_in_100_nm_grains_W_per_m_K": 2.4, "lattice_thermal_diffusivity_mm2_per_s": 1.2, "isochoric_heat_capacity_MJ_per_m3_K": 2.39, "heat_carriers": {"median_free_path_nm": 8.5, "median_speed_km_per_s": 2.3, "median_lifetime_ps": 3.8, "percent_of_heat_capacity_that_carries_half_the_heat": 2.0}, "heat_carriers_along_the_best_direction": {"median_speed_km_per_s": 2.1, "median_lifetime_ps": 3.7, "percent_of_heat_capacity_that_carries_half_the_heat": 1.1}, "heat_carriers_along_the_worst_direction": {"median_speed_km_per_s": 1.4, "median_lifetime_ps": 3.8, "percent_of_heat_capacity_that_carries_half_the_heat": 1.3}, "frequency_below_which_heat_is_carried_cm-1": {"50%": 67, "90%": 289}, "percent_of_heat_by_frequency_cm-1": {"0 to 50": 32, "50 to 100": 33, "100 to 150": 15, "150 to 200": 6, "200 to 250": 2, "250 to 300": 2, "300 to 350": 2, "350 to 400": 2, "400 to 450": 1, "over 450": 4}, "percent_of_heat_by_branch": {"1": 14, "2": 24, "3": 11, "4": 6, "5": 4, "6": 2, "7 to 72": 38}, "modes_that_carry_the_most_heat": [{"branch": 2, "at": "q = (0, 0, 1/5)", "equivalent_wavevectors": 2, "frequency_cm-1": 32, "speed_km_per_s": 3.5, "lifetime_ps": 32, "percent_of_heat": 3.9}, {"branch": 2, "at": "q = (0, 1/9, 0)", "equivalent_wavevectors": 2, "frequency_cm-1": 23, "speed_km_per_s": 3.3, "lifetime_ps": 37, "percent_of_heat": 2.8}, {"branch": 2, "at": "q = (1/5, 1/9, 0)", "equivalent_wavevectors": 4, "frequency_cm-1": 33, "speed_km_per_s": 2.7, "lifetime_ps": 21, "percent_of_heat": 2.6}, {"branch": 1, "at": "q = (0, 0, 1/5)", "equivalent_wavevectors": 2, "frequency_cm-1": 21, "speed_km_per_s": 2.3, "lifetime_ps": 43, "percent_of_heat": 2.4}, {"branch": 3, "at": "q = (1/5, 0, −1/5)", "equivalent_wavevectors": 2, "frequency_cm-1": 58, "speed_km_per_s": 5.2, "lifetime_ps": 7.8, "percent_of_heat": 2.1}, {"branch": 3, "at": "q = (0, 0, 1/5)", "equivalent_wavevectors": 2, "frequency_cm-1": 53, "speed_km_per_s": 5.8, "lifetime_ps": 6.2, "percent_of_heat": 2.1}, {"branch": 4, "at": "q = (0, 1/9, 1/5)", "equivalent_wavevectors": 4, "frequency_cm-1": 66, "speed_km_per_s": 5.2, "lifetime_ps": 4.6, "percent_of_heat": 2.0}, {"branch": 2, "at": "q = (0, 1/9, 1/5)", "equivalent_wavevectors": 4, "frequency_cm-1": 35, "speed_km_per_s": 2.9, "lifetime_ps": 14, "percent_of_heat": 1.9}], "heat_capacity_weighted_anharmonic_linewidth_percent_of_frequency": 2.8, "cubic_forces_at_classical_thermal_displacements_percent_of_harmonic": 14, "four_phonon_percent_of_heat_carrying_phonons_scattering": 9, "tunnelling_percent_of_conductivity": 20}, "structure": {"cell": {"a": 7.67, "b": 5.576, "c": 7.822, "beta": 101.4}, "sites": [["La", "4e", 0.1552, 0.2275, 0.4027], ["Ta", "4e", 0.3329, 0.7344, 0.197], ["O", "4e", 0.1183, 0.5171, 0.1686], ["O", "4e", 0.1649, -0.01, 0.1368], ["O", "4e", 0.332, 0.6662, 0.9479], ["O", "4e", 0.4474, 0.083, 0.7894]], "relaxed_in": "r²SCAN", "starting_structure": "a measured one from the Crystallography Open Database"}, "ground_state": {"method": "r²SCAN", "program": "dft", "energy_above_hull_meV_per_atom": 0, "magnetic_order": "none"}, "notes_on_the_results": {"notes": ["The direction of the lowest principal value lies 2° from the normal to b and c.", "The conductivity would be 8% higher without four-phonon scattering, and 2% lower in the relaxation-time approximation.", "Our own correction for the longest sound waves, which phono3py's mesh samples poorly, gives 10% of the conductivity.", "A separate calculation of its harmonic spectrum, by frozen waves, found no imaginary mode at its own wavevectors."]}, "run_times": {"this_property": ["Drawing of randomly displaced supercells: 2 s on 4 vCPUs (Intel Xeon).", "r²SCAN single point, 74 runs: from 7 s (72 atoms, 4 k-points) to 42 s (120 atoms, 6 k-points) on 16 vCPUs (AMD EPYC), summing to 22 min.", "r²SCAN DFPT permittivity and Born charges with their ground state (24 atoms, 32 k-points, further k-points of its own for the field's response): 34 s on 16 vCPUs (AMD EPYC).", "phono3py and FourPhonon, phonon Boltzmann transport with three-phonon scattering and randomly sampled four-phonon processes, after a fit of force constants to given forces (24 atoms, 225 three-phonon q-points): 6.7 min on 16 vCPUs (AMD EPYC).", "Together these used 7.8 vCPU-hours."]}}